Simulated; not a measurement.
{"formula": "LuBi", "space_group": "Fm-3m", "property": "Bader charges", "method": {"name": "r²SCAN+rVV10, with Bader's analysis of the density", "program": "our DFT code", "known_error": "In our tests on over 100 crystals, our DFT code's and VASP's mean charges of an element differed by 0.01 e in the median, and by about 0.3 e at most, in perchlorates, where our DFT code's match a calculation with all the electrons."}, "notes": ["A Bader charge is not an oxidation state: in a salt it's usually smaller, and in an alloy it also counts how the atoms share the space.", "Our own script averages the atoms' charges, and gives any maximum of the density on a bond between two like atoms of a non-metal or metalloid to those atoms.", "Electrons between the atoms, as in an electride, count as an atom's unless the density has a maximum there.", "The values leave out spin–orbit coupling."], "structure": {"cell": {"a": 6.168}, "sites": [["Lu", "4a", 0, 0, 0], ["Bi", "4b", 0.5, 0.5, 0.5]], "relaxed_in": "r²SCAN+rVV10", "starting_structure": "a calculated one from the Materials Project"}, "values": {"mean_charges_e": {"Lu": 1.66, "Bi": -1.66}, "mean_basin_volumes_Å3": {"Lu": 16.8, "Bi": 41.8}}, "ground_state": {"method": "r²SCAN+rVV10", "program": "our DFT code", "energy_above_hull_meV_per_atom": 0, "magnetic_order": "none"}, "notes_on_the_results": {"notes": ["The remaining notes are on the crystal's structure and ground state.", "Spin–orbit coupling takes the ground state's density of states at the Fermi level from 0.11 to 0.14 per eV per atom."]}, "run_times": {"this_property": ["Our DFT code, r²SCAN+rVV10 single point with Bader charges (2 atoms, 15×15×15 k-mesh): 6 s on 4 vCPUs (AMD EPYC)."]}}